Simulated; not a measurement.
{"material": "amorphous SiO₂/largely crystalline HfO₂ with an oxide layer of 75% Ca and 25% Sn", "family": "dipole layers between amorphous silica and largely crystalline hafnia", "design": {"dopant": "Sn", "codopant": "Ca", "share": 75}, "added_cations_1e14_per_cm2": {"Ca": 5.44, "Sn": 1.81}, "method": "Learned potentials made this structure. NEP89 quenched the two films, and PET-MAD relaxed them, and then, with every mass set to 25 u, melted the middle of the stack at 5000 K, held it at 3200 K for 4.5 ps, cooled it to 1400 K in 9 ps and then to 100 K, and relaxed it. r²SCAN at 500 eV (PAW, Γ point, dipole correction) then relaxed it for up to 12 steps, towards 0.12 eV/Å. Atoms tagged 0 stayed where the potentials put them, and those tagged 2 moved as one body. The undoped stacks' and crystalline oxides' values were calculated beforehand in the DFT code, with the same PAW files. A threshold shift is the vacuum step of a blank, which is the same stack with a layer of HfO₂, less this stack's.", "check_against_measurements": "This method missed its check: for six elements, differences between mean shifts were 0.32 V off, where 0.25 was allowed and predicting no change gives 0.44. That supports a large change's direction, and not its size. The other quantities are unchecked. No measured shift was compared for Ca. No measured shift was compared for Sn.", "limits": "There is no silicon channel, gate metal or fixed charge, and the layer was put at the interface by hand. The potentials have no explicit long-range electrostatics. PET-MAD's energies favour large dipoles more than r²SCAN's do, so it probably exaggerates differences between layers. The slab's free faces can set its gap. The melt's height is fixed by an assumed volume for each oxide, which the added thickness mostly repeats.", "note": "This is one small glass. Its step scatters from glass to glass by 0.6 to 1.2 V, depending on the layer, so only the mean of many is a prediction. A state's shares are as the DFT code divides it among the atoms, and another division would give other shares.", "zero_of_the_shifts": "The blank only adds HfO₂ to HfO₂, which should shift nothing, yet its vacuum step lies 0.26 ± 0.05 V from that of the stack with no layer, for an unknown cause. So the zero of these shifts is unsure by about that much, and those from the blank were mostly more negative than the measured ones.", "threshold_shift_of_all_cells_V": {"mean": -0.666, "standard_error": 0.08, "cells": 123, "mean_from_the_stack_with_no_layer": -0.394}, "r2SCAN": {"vacuum_step_hafnia_less_silica_eV": -0.533, "slab_gap_eV": 3.29, "highest_filled_state_shares": {"O": 0.95, "Si": 0.0, "Hf": 0.04, "Ca": 0.0, "Sn": 0.0}, "lowest_empty_state_shares": {"O": 0.62, "Si": 0.06, "Hf": 0.05, "Ca": 0.03, "Sn": 0.25}, "threshold_shift_V": -1.127, "largest_force_left_eV_per_angstrom": 0.065, "dopants": {"Ca": {"effective_coordination_number": 5.43, "oxygen_bond_angstrom": 2.396, "share_of_its_oxygens_on_Si": 0.41, "share_of_its_oxygens_on_Hf": 0.74}, "Sn": {"effective_coordination_number": 4.61, "oxygen_bond_angstrom": 1.987, "share_of_its_oxygens_on_Si": 0.78, "share_of_its_oxygens_on_Hf": 0.22}}, "Si_O_Si_bridges": 41, "oxygens_on_one_Si": 14, "O_O_bonds": 0}, "structure_from_the_learned_potentials": {"cell_angstrom": [10.5, 10.5, 29.0], "elements": "O O O O O O Si O O O O Si O Si O O O O O O Si Si O O O Si O O Si Si O O Si O O O Si Si O O O Si O Si O Si O O O O O Si Si Si O O Si Si O Si O Si O Si O O O Si O O O Si O Hf Hf O O Hf O Hf Hf O O Hf O O Hf O O O O O Hf Hf Hf O O O O O O Hf O Hf O O O Hf O Hf O Hf Hf Hf O O Hf O O O O O O Hf O O O O O O O O Hf O O O Hf Hf O O Hf Hf O O Ca O Sn Ca Ca Sn O O O O O O O O Ca Ca O Ca", "tags": "011100101001001010101011100101000010110010110100011001110010010011011101122211221122222221111111222122221222111221111121211112221121122121222111111111111111111111", "positions_angstrom": [[5.513, 0.102, 5.664], [9.704, 0.537, 9.92], [7.46, 6.796, 12.761], [6.362, 7.024, 10.315], [1.048, 9.253, 6.427], [4.401, 6.578, 8.552], [4.324, 3.682, 9.795], [0.268, 1.223, 5.623], [9.819, 3.951, 13.131], [9.171, 1.807, 7.609], [7.974, 6.078, 5.495], [4.043, 9.209, 16.207], [6.774, 4.021, 6.473], [9.333, 6.546, 8.236], [4.526, 3.317, 13.582], [2.059, 8.61, 8.741], [8.245, 0.181, 12.113], [5.366, 3.629, 8.554], [9.535, 6.579, 9.851], [2.837, 3.448, 9.114], [5.154, 7.655, 9.467], [8.251, 4.642, 6.273], [4.283, 5.044, 10.675], [6.214, 9.16, 12.69], [9.196, 0.538, 16.062], [6.03, 10.327, 8.678], [4.247, 4.987, 6.51], [6.337, 0.036, 10.278], [10.263, 1.562, 8.761], [2.441, 8.503, 10.295], [8.074, 7.434, 7.682], [4.642, 2.486, 6.256], [9.298, 1.867, 5.989], [9.106, 3.44, 5.551], [1.497, 7.29, 10.836], [2.879, 0.58, 6.163], [5.41, 2.806, 12.343], [10.402, 7.232, 11.056], [4.71, 0.629, 8.137], [7.489, 8.835, 5.568], [2.652, 0.66, 13.41], [4.408, 0.924, 6.547], [9.808, 8.716, 11.333], [1.856, 0.602, 12.081], [7.22, 0.104, 7.624], [0.708, 4.783, 12.754], [5.75, 8.758, 8.441], [9.016, 5.047, 7.662], [2.831, 7.26, 6.607], [1.97, 1.859, 11.074], [2.05, 9.812, 11.116], [1.318, 0.357, 6.543], [1.547, 7.996, 7.334], [1.637, 3.176, 10.231], [1.394, 4.348, 11.359], [9.129, 3.202, 16.129], [7.268, 7.373, 6.248], [4.265, 6.544, 6.93], [6.063, 1.321, 12.671], [5.257, 3.793, 6.942], [1.049, 0.831, 8.08], [6.288, 7.773, 13.566], [5.643, 7.14, 6.288], [7.098, 10.354, 6.012], [4.677, 2.531, 10.894], [4.026, 8.26, 10.479], [0.276, 7.023, 7.616], [9.642, 10.33, 11.369], [10.321, 6.223, 12.379], [0.238, 2.953, 9.439], [8.124, 0.929, 5.351], [6.629, 0.017, 11.888], [2.329, 9.726, 19.885], [0.495, 1.853, 23.219], [0.496, 7.108, 23.217], [5.748, 3.006, 23.64], [1.014, 1.866, 15.552], [6.055, 2.093, 18.804], [9.25, 8.257, 23.641], [9.247, 9.693, 22.113], [9.39, 7.062, 17.024], [9.26, 9.61, 20.018], [2.241, 8.255, 23.643], [7.495, 7.109, 23.222], [7.495, 0.603, 21.632], [3.995, 0.603, 21.63], [2.246, 4.442, 22.12], [5.746, 8.257, 23.649], [9.246, 5.815, 23.59], [5.91, 4.159, 19.814], [0.415, 2.978, 18.106], [5.608, 9.48, 20.053], [5.807, 7.103, 17.144], [7.114, 4.009, 16.414], [7.454, 9.065, 19.324], [0.356, 5.585, 17.377], [7.499, 3.33, 21.825], [3.996, 5.855, 21.635], [0.499, 5.846, 21.637], [7.829, 3.257, 18.417], [0.497, 3.32, 21.828], [3.995, 7.106, 23.221], [5.743, 0.565, 23.587], [2.245, 9.69, 22.112], [7.708, 8.44, 17.394], [0.496, 8.57, 21.818], [2.249, 5.813, 23.591], [5.747, 4.446, 22.116], [6.661, 7.936, 15.108], [3.889, 8.344, 19.51], [4.779, 9.092, 17.722], [5.745, 9.694, 22.118], [9.25, 4.444, 22.119], [0.926, 3.844, 16.327], [4.299, 6.712, 18.508], [9.357, 4.694, 20.036], [0.494, 8.896, 19.214], [6.681, 7.14, 19.277], [2.244, 3.002, 23.648], [0.183, 8.632, 17.152], [3.996, 3.328, 21.831], [5.443, 5.21, 16.553], [9.465, 6.559, 15.129], [9.246, 1.937, 17.726], [5.031, 6.742, 13.211], [9.245, 0.563, 23.585], [3.997, 8.577, 21.832], [0.495, 0.596, 21.634], [2.569, 9.869, 16.378], [0.412, 0.451, 18.267], [7.495, 5.856, 21.637], [9.676, 7.212, 19.124], [7.536, 5.313, 19.493], [9.246, 3.005, 23.645], [5.744, 5.815, 23.59], [4.138, 2.134, 18.835], [7.496, 1.859, 23.215], [0.632, 5.626, 19.459], [7.495, 8.577, 21.831], [2.244, 0.56, 23.584], [3.995, 1.855, 23.216], [0.71, 10.5, 16.382], [1.831, 7.323, 19.447], [1.543, 4.831, 14.116], [6.984, 10.233, 16.164], [4.903, 10.295, 15.402], [8.646, 5.524, 13.729], [2.024, 1.787, 19.633], [3.881, 4.492, 18.503], [5.846, 5.711, 11.67], [7.422, 0.547, 18.44], [7.775, 5.737, 17.428], [6.607, 3.92, 11.978], [4.133, 7.623, 15.833], [0.19, 0.519, 12.433], [2.823, 3.95, 16.478], [7.304, 4.363, 14.515], [6.052, 2.34, 16.796], [3.814, 5.323, 14.805], [9.529, 1.914, 14.177], [2.106, 4.363, 19.948], [3.642, 1.708, 15.05]]}, "structure_after_r2SCAN": {"cell_angstrom": [10.5, 10.5, 29.0], "elements": "O O O O O O Si O O O O Si O Si O O O O O O Si Si O O O Si O O Si Si O O Si O O O Si Si O O O Si O Si O Si O O O O O Si Si Si O O Si Si O Si O Si O Si O O O Si O O O Si O Hf Hf O O Hf O Hf Hf O O Hf O O Hf O O O O O Hf Hf Hf O O O O O O Hf O Hf O O O Hf O Hf O Hf Hf Hf O O Hf O O O O O O Hf O O O O O O O O Hf O O O Hf Hf O O Hf Hf O O Ca O Sn Ca Ca Sn O O O O O O O O Ca Ca O Ca", "tags": "011100101001001010101011100101000010110010110100011001110010010011011101122211221122222221111111222122221222111221111121211112221121122121222111111111111111111111", "positions_angstrom": [[5.513, 0.102, 5.664], [9.716, 0.549, 9.922], [7.504, 6.753, 12.601], [6.4, 6.953, 10.22], [1.048, 9.253, 6.427], [4.401, 6.578, 8.552], [4.318, 3.641, 9.784], [0.268, 1.223, 5.623], [9.87, 3.937, 12.96], [9.171, 1.807, 7.609], [7.974, 6.078, 5.495], [4.132, 9.177, 15.918], [6.774, 4.021, 6.473], [9.333, 6.546, 8.236], [4.615, 3.349, 13.475], [2.059, 8.61, 8.741], [8.298, 0.197, 12.115], [5.366, 3.629, 8.554], [9.557, 6.58, 9.838], [2.837, 3.448, 9.114], [5.178, 7.641, 9.455], [8.251, 4.642, 6.273], [4.288, 4.995, 10.668], [6.277, 9.118, 12.557], [9.265, 0.523, 15.816], [6.03, 10.327, 8.678], [4.247, 4.987, 6.51], [6.397, 0.062, 10.245], [10.263, 1.562, 8.761], [2.488, 8.527, 10.283], [8.074, 7.434, 7.682], [4.642, 2.486, 6.256], [9.298, 1.867, 5.989], [9.106, 3.44, 5.551], [1.54, 7.33, 10.846], [2.879, 0.58, 6.163], [5.456, 2.77, 12.246], [10.443, 7.251, 11.014], [4.71, 0.629, 8.137], [7.489, 8.835, 5.568], [2.762, 0.68, 13.339], [4.408, 0.924, 6.547], [9.825, 8.719, 11.288], [1.912, 0.624, 12.051], [7.22, 0.104, 7.624], [0.741, 4.795, 12.641], [5.75, 8.758, 8.441], [9.016, 5.047, 7.662], [2.831, 7.26, 6.607], [1.904, 1.915, 11.089], [2.121, 9.872, 11.044], [1.318, 0.357, 6.543], [1.547, 7.996, 7.334], [1.622, 3.2, 10.19], [1.437, 4.434, 11.24], [9.196, 3.207, 15.875], [7.268, 7.373, 6.248], [4.265, 6.544, 6.93], [6.106, 1.304, 12.629], [5.257, 3.793, 6.942], [1.049, 0.831, 8.08], [6.333, 7.722, 13.407], [5.643, 7.14, 6.288], [7.098, 10.354, 6.012], [4.654, 2.453, 10.843], [4.066, 8.258, 10.475], [0.276, 7.023, 7.616], [9.688, 10.326, 11.36], [10.359, 6.234, 12.308], [0.225, 2.972, 9.401], [8.124, 0.929, 5.351], [6.683, 0.013, 11.848], [2.46, 9.73, 19.575], [0.628, 1.854, 22.902], [0.628, 7.109, 22.9], [5.881, 3.007, 23.324], [1.044, 1.868, 15.309], [6.152, 2.05, 18.553], [9.382, 8.259, 23.325], [9.379, 9.694, 21.796], [9.494, 7.068, 16.789], [9.399, 9.63, 19.705], [2.373, 8.256, 23.326], [7.628, 7.11, 22.905], [7.628, 0.605, 21.316], [4.128, 0.605, 21.314], [2.378, 4.443, 21.804], [5.879, 8.258, 23.333], [9.379, 5.816, 23.274], [6.013, 4.133, 19.526], [0.486, 2.968, 17.856], [5.736, 9.476, 19.74], [5.925, 7.076, 16.901], [7.166, 3.971, 16.17], [7.592, 9.04, 19.06], [0.448, 5.571, 17.094], [7.632, 3.331, 21.509], [4.128, 5.856, 21.318], [0.631, 5.848, 21.321], [7.899, 3.225, 18.14], [0.63, 3.322, 21.511], [4.128, 7.107, 22.905], [5.875, 0.567, 23.27], [2.377, 9.692, 21.795], [7.852, 8.43, 17.139], [0.628, 8.572, 21.502], [2.381, 5.814, 23.275], [5.88, 4.447, 21.799], [6.717, 7.858, 14.943], [4.012, 8.346, 19.218], [4.916, 9.066, 17.413], [5.878, 9.695, 21.801], [9.382, 4.445, 21.803], [1.017, 3.823, 16.067], [4.404, 6.701, 18.239], [9.478, 4.68, 19.719], [0.629, 8.903, 18.919], [6.798, 7.114, 18.987], [2.376, 3.004, 23.332], [0.3, 8.617, 16.859], [4.129, 3.33, 21.514], [5.518, 5.179, 16.318], [9.536, 6.625, 14.884], [9.341, 1.916, 17.456], [5.076, 6.71, 13.05], [9.377, 0.564, 23.269], [4.129, 8.578, 21.516], [0.628, 0.598, 21.317], [2.683, 9.885, 16.129], [0.551, 0.442, 17.948], [7.627, 5.857, 21.321], [9.794, 7.214, 18.865], [7.651, 5.282, 19.206], [9.379, 3.006, 23.329], [5.876, 5.816, 23.273], [4.243, 2.107, 18.526], [7.629, 1.861, 22.898], [0.755, 5.62, 19.163], [7.628, 8.578, 21.514], [2.377, 0.562, 23.267], [4.127, 1.857, 22.9], [0.804, 10.477, 16.075], [1.948, 7.322, 19.135], [1.57, 4.828, 14.004], [7.06, 10.214, 15.947], [5.011, 10.239, 15.103], [8.705, 5.511, 13.582], [2.118, 1.78, 19.316], [4.003, 4.482, 18.25], [5.909, 5.629, 11.571], [7.528, 0.524, 18.177], [7.875, 5.706, 17.139], [6.659, 3.825, 11.764], [4.161, 7.589, 15.569], [0.256, 0.463, 12.426], [2.914, 3.876, 16.262], [7.342, 4.332, 14.263], [6.143, 2.274, 16.518], [3.846, 5.356, 14.647], [9.514, 1.906, 13.979], [2.221, 4.355, 19.639], [3.806, 1.726, 14.988]]}, "run_times": ["melt and quench of 2 cells with the learned potential PET-MAD, 64 runs (162 atoms): 1,901 to 6,134 s each on 4 vCPUs (AMD EPYC, Intel Xeon).", "r²SCAN relaxation, 128 runs (162 atoms): 123 to 1,045 s each on 16 vCPUs (AMD EPYC, Intel Xeon).", "HSE06 single point, 4 runs (162 atoms): 644 to 1,051 s each on 16 vCPUs (Intel Xeon)."]}